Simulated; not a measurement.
{"formula": "K2SrCu3F12", "space_group": "R-3m", "property": "electric field gradients and quadrupole couplings", "method": {"name": "r²SCAN", "program": "dft", "known_error": "In our tests on 74 crystals, none a known magnet or with a U, 83 quadrupole couplings lay typically 10% from the measured ones, but small ones can be far off, and in four salts with nearly degenerate d orbitals Fe's Mössbauer splittings were mostly 1.6 to 3 times too large."}, "notes": ["The gradients are for atoms at rest. Vzz is the tensor's principal value of largest size. A coupling is the size of eQVzz/h, for the isotope's tabulated quadrupole moment Q (Stone, IAEA, INDC(NDS)-0833, 2021). A site's number counts its element's sites in the structure's order.", "The remaining notes are on the crystal's structure and ground state.", "A non-collinear magnetic order, of which none was calculated, may be lower.", "Without a U, r²SCAN can turn an insulating oxide or halide with moments into a metal.", "r²SCAN can give a metal moments that are too large, or that the real one lacks, and can choose the wrong order."], "caution": "Some of these results are doubtful; see the notes after them.", "structure": {"cell": {"a": 7.354, "c": 16.435}, "sites": [["K", "6c", 0, 0, 0.386], ["Sr", "3a", 0, 0, 0], ["Cu", "9d", 0.5, 0, 0.5], ["F", "18h", 0.126, 0.874, 0.1479], ["F", "18h", 0.1485, 0.8515, 0.7212]], "relaxed_in": "r²SCAN", "starting_structure": "a calculated one from the Alexandria database"}, "values": {"sites": {"K": {"Vzz_1e21_V_per_m2": -0.55, "asymmetry": 0.41, "isotope": "39K", "quadrupole_coupling_size_MHz": 0.798, "highest_NQR_line_MHz": 0.41}, "Sr": {"Vzz_1e21_V_per_m2": 8.58, "asymmetry": 0.15, "isotope": "87Sr", "quadrupole_coupling_size_MHz": 63.3, "highest_NQR_line_MHz": 10.5}, "Cu": {"Vzz_1e21_V_per_m2": -7.04, "asymmetry": 0.02, "Vzz_axis": "at right angles to c", "isotope": "63Cu", "quadrupole_coupling_size_MHz": 37.4, "highest_NQR_line_MHz": 18.7}, "F1": {"Vzz_1e21_V_per_m2": 14.9, "asymmetry": 0.2}, "F2": {"Vzz_1e21_V_per_m2": 13.0, "asymmetry": 0.16}}}, "ground_state": {"method": "r²SCAN", "program": "dft", "energy_above_hull_meV_per_atom": 1, "magnetic_order": "antiferromagnetic", "kind_of_order_is_decided_in_this_method": false}, "notes_on_the_results": {"notes": ["At Cu, a coarser mesh of k-points changes the gradient by 12%.", "Among the atoms of Cu, Vzz lies along 3 different directions.", "By Löwdin's projections, Cu's d orbitals hold 8.91 electrons, and dxy + dx²−y² − (dxz + dyz)/2 − dz² is −0.24, with z along the axis of Vzz. These counts move charge from anions to cations, so they compare only between sites with like neighbours, and to about 0.03 electron. A positive imbalance makes Vzz more positive, but uneven p orbitals, which aren't counted, often outweigh it.", "At K, Sr, F1 and F2, a coarser mesh of k-points may change the gradient by up to a quarter, or by 0.04 × 10²¹ V/m² where it is small.", "The gradients are those of the magnetic state, whose order, uneven filling of the orbitals or slight distortion can give a site a gradient or an asymmetry that the structure's symmetry forbids. Where it makes a site's atoms differ, the largest is given. Vzz runs from −7.04 to −0.74 at Cu, from +13.5 to +14.9 at F1 and from +12.2 to +13.0 at F2. An NQR line leaves out the hyperfine field of that order, which would split it.", "The remaining notes are on the crystal's structure and ground state.", "The magnetic order is undecided, since the lowest states are too close to rank with confidence.", "In its magnetic order, a distortion strains the crystal by up to 1.6% and shifts atoms by up to 0.09 Å, which is averaged out in the structure that is given.", "The ground state's Fermi level lies about 0.4 eV above a gap of about 0.4 eV, with 2 electrons between them for every 36 atoms."]}, "run_times": {"this_property": ["r²SCAN single point with electric field gradients, 2 runs (36 atoms, spin-polarised): 76 s (108 k-points) and 1.7 min (196 k-points) on 16 vCPUs (Intel Xeon).", "r²SCAN single point (36 atoms, 242 k-points, spin-polarised): 3.6 min on 16 vCPUs (Intel Xeon).", "Together these used 1.8 vCPU-hours."]}}